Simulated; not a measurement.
{"formula": "Hf3Ti3NiSb2", "space_group": "P-62m", "property": "orbital make-up of the electronic states", "method": {"name": "r²SCAN, with Löwdin's projections of the states", "program": "our DFT code", "known_error": "In our tests on 61 crystals, our DFT code and VASP agreed within 0.05 eV on a centre and 1 point on a share nine times in ten, but another choice of orbitals often changes a share by 10 to 60% of itself, and typically moves a centre by 0.1 eV, or by 0.3 for an early metal's d and 0.7 for a metal's p."}, "notes": ["Our DFT code projects the states on free atoms' orbitals, made orthogonal by Löwdin's method, and our own script averages over energy, so counts and shares are approximate.", "A shell's centre is the mean energy of the middle 80% of its filled states, over all its element's atoms, and its marks are the means around their 10% and 90% points. Its count includes its share of the bonds, so a formally empty shell has one too.", "Energies are from the Fermi level, and states are counted down to −12 eV, or −17 for Hf 5d, Ti 3d, Sb 5s and Sb 5p. A shell may have gaps between its marks, so its centre is a mean and needn't be a level. Weight in a distant band can pull a mark far out, and the centre too.", "Densities of states are of both spins, and are converged to about 5%, except beside narrow peaks and in dips. Those at the Fermi level are averaged over about 0.1 eV, so beside a steep edge they take in its tail.", "The rest of the states lies in shells that aren't named, such as most elements' outer s, or in no orbital, as between the atoms. Most metals' empty p shells aren't projected on, so their neighbours' counts and shares take in part of that weight.", "These states are calculated without spin–orbit coupling, which would split Hf 5d and Sb 5p.", "The remaining notes are on the crystal's structure and ground state.", "A non-collinear magnetic order, of which none was calculated, may be lower."], "caution": "The crystal's structure or ground state is in some doubt; see the notes after the results.", "values": {"filled_shells": {"Hf 5d": {"electrons_per_atom": 3.2, "centre_eV": -2.17, "lower_mark_eV": -4.8, "upper_mark_eV": -0.6}, "Ti 3d": {"electrons_per_atom": 3.0, "centre_eV": -1.49, "lower_mark_eV": -4.2, "upper_mark_eV": -0.4}, "Ni 3d": {"electrons_per_atom": 8.7, "centre_eV": -2.96, "lower_mark_eV": -3.6, "upper_mark_eV": -1.7}, "Sb 5s": {"electrons_per_atom": 1.5, "centre_eV": -10.56, "lower_mark_eV": -11.4, "upper_mark_eV": -7.2}, "Sb 5p": {"electrons_per_atom": 3.7, "centre_eV": -3.96, "lower_mark_eV": -5.7, "upper_mark_eV": -1.7}}, "states_at_the_fermi_level_per_eV_per_atom": 0.45, "mean_states_per_eV_per_atom_in_ranges_from_the_fermi_level": {"−1.5 to 0 eV": 0.93, "−0.3 to 0 eV": 0.36, "0 to 0.3 eV": 0.73, "0 to 1.5 eV": 1.03}, "shares_at_the_fermi_level_percent": {"Ti 3d": 48, "Hf 5d": 36, "Ni 3d": 6, "Sb 5p": 2, "the rest": 7}, "states_at_the_fermi_level_per_eV_per_atom_of_its_element": {"Hf 5d": 0.49, "Ti 3d": 0.66, "Ni 3d": 0.26, "Sb 5s": 0.003, "Sb 5p": 0.048}}, "structure": {"cell": {"a": 7.549, "c": 3.504}, "sites": [["Hf", "3f", 0.2438, 0, 0], ["Ti", "3g", 0.6004, 0, 0.5], ["Ni", "1b", 0, 0, 0.5], ["Sb", "2c", "1/3", "2/3", 0]], "relaxed_in": "r²SCAN", "starting_structure": "a calculated one from the Open Quantum Materials Database"}, "ground_state": {"method": "r²SCAN", "program": "our DFT code", "energy_above_hull_meV_per_atom": 35, "magnetic_order": "antiferromagnetic"}, "notes_on_the_results": {"notes": ["Within 1.5 eV of the Fermi level the density of states, per eV and atom and averaged over about 0.1 eV, is highest (1.54) at −0.90 eV. It stays above half of that from −1.58 to −0.48 eV, which reaches beyond those 1.5 eV. Within 1.5 eV of the Fermi level it is lowest (0.34) at −0.25 eV.", "The remaining notes are on the crystal's structure and ground state.", "Only some starts reach its moments, and DFT often gives such a metal moments that the real one lacks, so this one's may not be real.", "In its magnetic order, a distortion strains the crystal by up to 0.4% and shifts atoms by up to 0.01 Å, which is averaged out in the structure that is given."]}, "run_times": {"this_property": ["Our DFT code, r²SCAN single point with density of states (18 atoms, 6×6×6 k-mesh, 11×11×11 k-mesh for the density of states, spin-polarised): 8.5 min on 16 vCPUs (Intel Xeon)."]}}